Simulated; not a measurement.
{"formula": "MnCr2O8", "space_group": "P-3", "property": "refractive index and optical absorption", "method": {"name": "r²SCAN+U+rVV10 by independent particles, moved to HSE06's gap, without excitons, local fields, phonons or spin–orbit coupling", "program": "dft", "known_error": "We have no test on magnets, and in our tests on 54 other crystals with direct gaps over 1.2 eV, it missed the refractive index measured below the gap by 3% on average."}, "notes": ["In a magnet one shift for all transitions is crude, and those within an ion's own shell, which colour many such crystals, are missing. Local fields would lower the index and the absorption most for light polarised perpendicular to its layers. In our tests on four layered semiconductors, that index less the one within the layers was 0.2 to 0.6 too high, so a large birefringence may be half the real one, and a small one many times too small or of the wrong sign.", "The onsets share the error of HSE06's gap. In our tests on 44 magnetic insulators of 3d metals, HSE06 missed the measured gap, mostly an edge of absorption, by 0.7 eV on average, and was usually too wide.", "Coordinates of k are in the reciprocal axes of the conventional cell.", "The remaining notes are on the crystal's structure and ground state.", "In our tests on oxides, the gap in r²SCAN with a U missed measured ones by 0.5 eV on average, and was about as often too wide as too narrow.", "r²SCAN+U+rVV10 can choose the wrong magnetic order, or give one to a crystal that really has none."], "caution": "The crystal's structure or ground state is in some doubt; see the notes after the results.", "values": {"refractive_index_at_long_wavelengths": 2.39, "electronic_permittivity": 5.69, "refractive_index_at_589_nm": 2.58, "birefringence_at_long_wavelengths": 0.038, "birefringence_at_589_nm": 0.0, "abbe_number": 8.3, "onset_of_direct_absorption_at_1_per_μm_eV": 2.92, "onset_above_band_gap_eV": 0.12, "onset_of_direct_absorption_at_10_per_μm_eV": 3.16, "direct_absorption_at_589_nm_per_μm": 0, "efficiency_of_an_ideal_solar_cell_0.5_μm_thick_by_direct_absorption_percent": 5.3}, "structure": {"cell": {"a": 4.97, "c": 6.618}, "sites": [["Mn", "1a", 0, 0, 0], ["Cr", "2d", "1/3", "2/3", 0.247], ["O", "2d", "1/3", "2/3", 0.4831], ["O", "6g", 0.0444, 0.325, 0.1658]], "relaxed_in": "r²SCAN+U+rVV10 (U = 1.7 eV on Mn and 1 eV on Cr)", "starting_structure": "a calculated one, made by putting other elements into a structure from the Materials Project or the Crystallography Open Database and relaxing it with the learned potential PET-OMat"}, "ground_state": {"method": "r²SCAN+U+rVV10", "program": "dft", "energy_above_hull_meV_per_atom": 99, "magnetic_order": "ferromagnetic", "kind_of_order_is_decided_in_this_method": false}, "notes_on_the_results": {"notes": ["Every transition is moved up by 1.10 eV, which makes the least direct gap 2.91 eV, as in HSE06. The band gap in HSE06 is 2.79 eV, and without a phonon or the flip of a spin nothing is absorbed between the two.", "The transition across r²SCAN+U+rVV10's least direct gap, at a point near k = (0.11, 0.24, 0.02), is weak: its Kane energy 2|p|²/m is 0.03 eV, as a mean over polarisations (0.00 across c and 0.07 along c). The first transition at that point whose mean Kane energy is 1 eV or more lies 2.41 eV higher.", "The polarisations' onsets lie close together: their spread, from where one reaches 1 per μm to where all do, is 0.01 eV.", "Up to 10 eV, the mean ε₂, smoothed, has peaks of 5.9 at 3.7 eV, 8.6 at 4.9 eV, 6.3 at 6.0 eV and 6.6 at 7.0 eV.", "Sunlight (AM1.5G) offers 3.1 mA/cm² above the band gap of 2.79 eV, of which a film 500 nm thick on a mirror, with no reflection at its front, absorbs 2.3 by direct transitions. With only the radiative loss of a perfect absorber with that gap, a film's efficiency would be 5.3%.", "The remaining notes are on the crystal's structure and ground state.", "The magnetic order is undecided, since the lowest states are too close to rank with confidence."]}, "run_times": {"this_property": ["HSE06 single point with band energies (11 atoms, 72 k-points, bands at 2 k-points, spin-polarised): 37 s on 16 vCPUs (AMD EPYC).", "r²SCAN+U+rVV10 single point with independent-particle optics, 2 runs (11 atoms, 288 k-points, spin-polarised): 22 s (1 k-point for the optics, 31 empty bands) and 94 s (47 empty bands) on 16 vCPUs (AMD EPYC).", "Together these used 41 vCPU-minutes."]}}